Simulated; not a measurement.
{"defect": "Si in place of Ga", "passivant": "H", "place": "4.2 Å into the Al₀.₂₅Ga₀.₇₅N from interface 1, the Ga face, (0001), of GaN under Al₀.₂₅Ga₀.₇₅N", "stack": "Al₀.₂₅Ga₀.₇₅N on GaN(0001)", "series": ["H beside an impurity on one Ga site of Al₀.₂₅Ga₀.₇₅N (at Ga223) in a stack of Al₀.₂₅Ga₀.₇₅N on GaN(0001), by the impurity"], "model": "The clean cell has 320 atoms and is 12.7 × 11.0 Å in the plane. It repeats 13 Å of GaN and 13 Å of Al₀.₂₅Ga₀.₇₅N, with no vacuum. The cell is a coherent (0001) superlattice of 13 Å of GaN and 13 Å of Al₀.₂₅Ga₀.₇₅N, with GaN's r²SCAN lattice constant in the plane (a = 3.184 Å). The Al₀.₂₅Ga₀.₇₅N is stretched by 0.7%. An alloy is ordered, so that each site's four neighbours have their sublattice's mean composition, and its band edges differ somewhat from a random one's. The stack has no carriers to screen its interfaces' polarisation charges, so each layer has a field, and there is no electron gas. It was built from the ideal lattices, and r²SCAN relaxed its atoms and its period.", "method": "Plane-wave PAW DFT in our DFT code, with waves that fade out about a cutoff of 510 eV and end at 561, the one k-point (¼, ¼, ¼) and 0.01 eV of Gaussian smearing. The meta-GGA r²SCAN and the screened hybrid HSE06 each relaxed all the atoms, at a fixed lattice. The learned potential PET-MAD, which knows no charge, relaxed 52 starts of the bare defect and 88 with the passivant, and proposed their forms. Rough neutral single points, and then the relaxed states' orbitals, suggested which charges could be stable with the Fermi level between about -0.2 and 3.5 eV on HSE06's scale below. No charge past ±4 was tried, nor past ±2 in a cell that differs from the clean one only by an O atom or an added H. r²SCAN relaxed the likeliest forms, and any that were built by rule, with the charge +1 or 0 when bare and +2, +1 or 0 with the passivant. In each charge that the bare defect or the passivated one held, it also relaxed any new form among the lowest two that another learned potential found from those forms and 32 or more distortions. For the bare and the passivated defect that search had two rounds, whose starts and forms are counted together, repeats included. The second had more and other distortions, and handed up to twice as many forms to r²SCAN. HSE06 relaxed the lowest of them, and further starts. Each charge's lowest state was then solved again with a free spin and a search for lower electronic states. A charge counts only if it stays at the defect, and its periodic images are removed by this study's own solution of Komsa and Pasquarello's model for layered dielectrics. The single points are only of the charges that HSE06 holds. So small a cell can't show a shallow level. A layer's band edges are calculated apart, in the same functional on a k-mesh, and lined up by the potential at its inner atoms. They are the bulk material's, and lack a thin layer's confinement, though a monolayer's are those of the lone sheet. A crystal's have r²SCAN's shift from spin–orbit coupling, which nothing else has, and a glass's lie in the tails of its bands. No energy has vibrations or temperature.", "known_errors": "Against 10 measured activation energies of H₂'s reaction with dangling bonds and of the H's loss, with zero-point terms, HSE06 was 0.35 eV off on average (16% of their size). That missed our marks, but beat predicting no change between like cases. The others' mean misses were: HISS 0.36 eV (17%), r²SCAN 0.39 eV (18%). At the Si and Ge of a channel, its barriers counted from H₂ in the gas were on average 0.33 eV too low (21%), and its energies to free an H atom 0.48 eV too high (18%). Some of the measured barriers count from H₂ dissolved in the oxide, which could move that first error by 0.1 eV (6%) either way. Those are all in Si, SiGe, SiC or SiO₂, and no other material's, passivant's or step's energy was checked. r²SCAN's anharmonic X–H stretches were on average 2.6% from 12 measured ones, some of them on free surfaces. That failed our check, as it did no better between like cases than predicting no change. Against 10 measured levels of dangling bonds at Si and SiC under SiO₂, HSE06 was 0.58 eV off on average (28% of the gap). That failed our check, as it did no better between like cases than predicting no change. On Si its +1/0 levels were on average 0.31 eV too low (28%), and its 0/−1 levels 0.13 eV too high (12%). On SiC those of a C adatom over a second-layer C, which may not be the measured centre, were 2.01 eV too high (62%). Against 46 measured levels of main-group defects in bulk crystals, placed in the middle of such stacks' channels, HSE06 gave a value for 43, and was 0.13 eV off on average (7% of the gap). That missed our marks, but beat predicting no change between like cases. Against 24 measured levels of transition metals placed likewise, HSE06 was 0.18 eV off on average (13% of the gap). That passed our check. Against 7 measured valence offsets of heterojunctions, HSE06 was 0.12 eV off on average (23% of their size). That missed our marks, but beat predicting no change between like cases. HSE06's isotropic hyperfine couplings were a median of 22% from 9 measured ones. That missed our marks, but beat predicting no change between like cases. A 4×4 k-mesh moved r²SCAN's formation energies of seven defects by up to 0.03 eV (about 1%) in a stack on Si that is 12 Å wide, and a Si vacancy's by 0.18 eV (about 5%) in one of 11 Å. The search for forms had one round unless the method says two, and it can miss a lower one, above all in a glass. After one round, a harder search put some charge over 0.1 eV lower in r²SCAN in 18 of 70 random defects, by 0.55 eV on average (19% of those formation energies) and up to 1.3. After two, a third round did so in 8 of 50 others, by 0.47 eV on average (23% of those formation energies) and up to 1.0. A state with fewer than two unpaired electrons had our DFT code's light search for lower electronic states, and its standard one lowered none of 180 such states. In 139 defects, VASP's r²SCAN levels on the same structures differed by 0.02 eV on average (0.8% of the first layer's HSE06 gap). In 73 cases drawn at random, a wider search from another seed found a passivated form over 0.1 eV lower in r²SCAN for 21, by up to 3.44 eV (74% of its binding energy). In 69 cases, VASP's r²SCAN binding energy on the same structures differed by 0.03 eV on average (0.5%).", "notes": ["In HSE06's charge +2 and +1 the passivant isn't bonded to Si321, as it is in the rest. A level between the two sorts moves the passivant, which may have a barrier.", "The lone interstitial: In HSE06's charge +1 it brings the new bonds N166–Ga214, Ga214–H321 and N230–H321. In HSE06's charge −1 it brings the new bonds Al210–H321, Ga214–H321 and Ga218–H321.", "Bare: None of the other charges that were tried gave HSE06 a deep level in that range. This cell can't show a shallow level.", "With the passivant: In charge +2 it lies 2.2 Å into the Al₀.₂₅Ga₀.₇₅N from interface 1, the Ga face, (0001), of GaN under Al₀.₂₅Ga₀.₇₅N.", "With the passivant: At a level outside the gap of GaN, one of the two charges would in time give its carrier to those bands. It stays at the defect here, since this thin cell's gap is wider or its own atoms hold it."], "conventions": "Edges, levels and orbitals count from each functional's own valence edge of GaN, where that layer comes nearest to the bare defect, though a lone interstitial inside that layer counts from the edge at its own place. A built-in field makes that edge vary with depth, which moves any energy that changes the charge. A binding energy is what it takes to remove the passivant, and a reaction energy is negative where passivation gives energy off. An energy at an edge or at mid-gap has the Fermi level there in GaN, and each defect in its lowest held charge. Atoms keep their numbers in the clean stack, added ones follow those, and z runs across the layers. Each near atom is at its periodic image nearest the defect, so a bond may cross the cell's edge. An IAO charge is an atom's charge in our DFT code's intrinsic atomic orbitals.", "band_edges_eV": {"HSE06": {"GaN": {"valence": 0.0, "conduction": 3.21}, "Al₀.₂₅Ga₀.₇₅N": {"valence": -0.18, "conduction": 3.54}}, "HISS": {"GaN": {"valence": 0.0, "conduction": 4.06}, "Al₀.₂₅Ga₀.₇₅N": {"valence": -0.2, "conduction": 4.4}}, "TASK": {"GaN": {"valence": 0.0, "conduction": 3.11}, "Al₀.₂₅Ga₀.₇₅N": {"valence": -0.18, "conduction": 3.49}}, "r²SCAN": {"GaN": {"valence": 0.0, "conduction": 2.36}, "Al₀.₂₅Ga₀.₇₅N": {"valence": -0.17, "conduction": 2.72}}, "G₀W₀ from HSE06, in the bulk crystal, on HSE06's scale, with no like correction to the defect's levels": {"known_error": "G₀W₀'s edges aren't shown to be better than the hybrids'. It has no vertex terms or vibrations, its gap of Si is 1.41 eV, or 26% over the 1.12 measured at room temperature, and a start from r²SCAN made seven crystals' gaps 6 to 15% narrower.", "GaN": {"valence": -0.8, "conduction": 3.11}, "Al₀.₂₅Ga₀.₇₅N": {"conduction": 3.47}}}, "binding_energy_eV": {"against a free H atom": {"with both in charge +1": {"HSE06": -0.69, "HISS": -0.69, "r²SCAN": -0.56}, "at the valence edge": {"HSE06": 2.83, "HISS": 3.28, "r²SCAN": 2.29}, "at the conduction edge": {"HSE06": 1.15, "HISS": 1.5, "r²SCAN": 0.96}}, "against interstitial H, as found at one place 5.0 Å into the Al₀.₂₅Ga₀.₇₅N": {"at the conduction edge, where HSE06 gives that the charge −1": {"HSE06": 0.64, "r²SCAN": 0.63}}}, "reaction_energy_at_mid-gap_eV": {"exchanging atoms with H₂ molecules": {"r²SCAN": 1.23}}, "effect on the gap of GaN": {"bare, it has the charge +1 across the gap, as a fixed charge or an ionised donor; with the passivant, it has a deep level in the gap": ["HSE06", "HISS", "TASK", "r²SCAN"]}, "lowest_held_charges_as_the_Fermi_level_rises_through_that_gap": {"bare": {"HSE06": ["+1"], "HISS": ["+1"], "TASK": ["+1"], "r²SCAN": ["+1"]}, "passivated": {"HSE06": ["+2", "0"], "HISS": ["+2", "0"], "TASK": ["+2", "0"], "r²SCAN": ["+2", "0"]}}, "charge_transition_levels_eV": {"bare": "No deep level was found.", "passivated": {"+2/+1, which are never the lowest together in HSE06": {"HSE06": 3.52, "HISS": 3.97, "TASK": 3.28, "r²SCAN": 2.85}, "+2/0": {"HSE06": 2.44, "HISS": 2.92, "TASK": 2.03, "r²SCAN": 1.84}, "+1/0, which are never the lowest together in HSE06": {"HSE06": 1.37, "HISS": 1.87, "TASK": 0.79, "r²SCAN": 0.84}}}, "agreement_of_the_functionals": {"spread_of_the_binding_energy_at_mid-gap": "0.15 eV, or 12% of HSE06's binding energy", "all_give_the_reaction_with_the_elements_one_sign": true}, "bare_at_mid-gap_in_HSE06": [{"charge": "+1", "net_spin_moment_mu_B": 0, "atoms": [{"atom": "Si321", "bonds_angstrom": {"N195": 1.784, "N239": 1.787, "N198": 1.787, "N204": 1.788}, "bond_angles_degrees": [108.6, 108.6, 109.0, 109.0, 109.6, 112.0], "iao_charge": 1.43}], "new_bonds_angstrom": {"N195–Si321": 1.78, "N198–Si321": 1.79, "N204–Si321": 1.79, "N239–Si321": 1.79}, "largest_move_of_a_host_atom_angstrom": {"within 5 Å": 0.17, "beyond": 0.02}, "included_correction_for_periodic_images_eV": 0.1}], "passivated_in_HSE06": [{"charge": "+2", "net_spin_moment_mu_B": 0, "atoms": [{"atom": "Si321", "bonds_angstrom": {"N239": 1.778, "N195": 1.784, "N198": 1.787, "N204": 1.791}, "bond_angles_degrees": [107.9, 108.6, 108.8, 109.1, 110.6, 111.8], "iao_charge": 1.44}, {"atom": "H322", "bonds_angstrom": {"N170": 1.008}, "iao_charge": 0.24}, {"atom": "Ga154", "bonds_angstrom": {"N130": 1.878, "N141": 1.878, "N134": 1.883}, "bond_angles_degrees": [119.5, 119.6, 120.6], "iao_charge": 0.86, "iao_charge_in_the_clean_stack": 0.85}, {"atom": "N170", "bonds_angstrom": {"H322": 1.008, "Al178": 1.915, "Ga182": 1.961, "Ga189": 1.97}, "bond_angles_degrees": [97.3, 103.4, 106.2, 114.3, 115.2, 117.2], "iao_charge": -0.84, "iao_charge_in_the_clean_stack": -0.91}], "new_bonds_angstrom": {"N195–Si321": 1.78, "N198–Si321": 1.79, "N204–Si321": 1.79, "N239–Si321": 1.78}, "broken_bonds_angstrom": {"Ga154–N170": 2.98}, "largest_move_of_a_host_atom_angstrom": {"within 5 Å": 0.76, "beyond": 0.04}, "included_correction_for_periodic_images_eV": 0.31, "near_atoms_angstrom": {"Si321": [-0.85, 0.5, -0.33], "N198": [-0.88, -1.21, -0.87], "N204": [0.62, 1.35, -0.91], "N239": [-0.87, 0.51, 1.45], "Ga218": [0.77, -2.27, -0.32], "Ga216": [2.35, 0.47, -0.32], "Ga246": [-0.85, -1.37, 2.2], "Ga252": [0.77, 1.42, 2.2], "N195": [-2.29, 1.32, -0.98], "N205": [2.39, -1.37, -0.93], "N232": [2.38, 0.5, 1.61], "N234": [0.75, -2.31, 1.61], "Ga182": [-0.9, -1.3, -2.84], "Ga188": [0.74, 1.39, -2.92], "Al212": [0.73, 3.24, -0.35], "Al210": [-2.45, -2.26, -0.33], "Ga253": [2.36, -1.36, 2.23], "Al243": [-2.44, 1.41, 2.19], "Ga189": [2.4, -1.33, -2.86], "N170": [0.73, -2.3, -3.28], "H322": [0.66, -2.23, -4.28], "Al178": [0.75, -4.17, -2.87], "N134": [-0.86, -1.34, -6.19], "Ga154": [0.77, -2.28, -6.25], "N141": [2.39, -1.33, -6.19], "N130": [0.76, -4.16, -6.19]}}, {"charge": "+1", "net_spin_moment_mu_B": 1, "atoms": [{"atom": "Si321", "bonds_angstrom": {"N195": 1.756, "N204": 1.763, "N198": 1.783, "N239": 1.785}, "bond_angles_degrees": [97.8, 107.5, 110.5, 112.6, 113.8, 114.6], "iao_charge": 1.45}, {"atom": "H322", "bonds_angstrom": {"N204": 1.078, "Ga216": 1.782}, "bond_angles_degrees": [176.6], "iao_charge": 0.18}, {"atom": "Ga216", "bonds_angstrom": {"H322": 1.782, "N196": 1.928, "N205": 1.939, "N232": 1.947}, "bond_angles_degrees": [98.7, 103.3, 105.0, 114.4, 115.9, 116.3], "iao_charge": 0.58, "iao_charge_in_the_clean_stack": 0.85}, {"atom": "N204", "bonds_angstrom": {"H322": 1.078, "Si321": 1.763, "Al212": 1.931, "Ga188": 2.004}, "bond_angles_degrees": [94.2, 95.0, 101.6, 112.0, 119.1, 124.4], "iao_charge": -0.92, "iao_charge_in_the_clean_stack": -0.91}], "new_bonds_angstrom": {"N195–Si321": 1.76, "N198–Si321": 1.78, "N204–Si321": 1.76, "N204–H322": 1.08, "Ga216–H322": 1.78, "N239–Si321": 1.79}, "broken_bonds_angstrom": {"N204–Ga216": 2.86}, "largest_move_of_a_host_atom_angstrom": {"within 5 Å": 0.56, "beyond": 0.06}, "hirshfeld_spins": {"Ga216": 0.31, "N204": 0.19, "H322": 0.09, "N232": 0.07}, "hyperfine_couplings_MHz": [{"atom": "Ga216", "isotope": "Ga-69", "isotropic": 1855.3, "principal_values": [1741.4, 1742.0, 2082.6]}, {"atom": "N204", "isotope": "N-14", "isotropic": 73.1, "principal_values": [62.0, 62.1, 95.2]}, {"atom": "H322", "isotope": "H-1", "isotropic": -36.6, "principal_values": [-80.4, -79.7, 50.4]}, {"atom": "N232", "isotope": "N-14", "isotropic": 29.2, "principal_values": [25.6, 25.8, 36.4]}], "localised_orbitals": [{"eV": 2.28, "spin": "up", "filling": 1.0, "share_on_the_near_atoms": 0.87, "largest_shares": {"H322": 0.25, "Ga216": 0.2, "N204": 0.15, "N232": 0.08}}], "included_correction_for_periodic_images_eV": 0.1}, {"charge": "0", "net_spin_moment_mu_B": 0, "atoms": [{"atom": "Si321", "bonds_angstrom": {"H322": 1.591, "N239": 1.824, "N198": 1.83, "N204": 1.831, "N195": 1.945}, "iao_charge": 1.33}, {"atom": "H322", "bonds_angstrom": {"Si321": 1.591, "Ga218": 1.938, "Ga216": 1.946}, "bond_angles_degrees": [104.4, 111.7, 111.8], "iao_charge": -0.27}], "new_bonds_angstrom": {"N195–Si321": 1.95, "N198–Si321": 1.83, "N204–Si321": 1.83, "Ga216–H322": 1.95, "Ga218–H322": 1.94, "N239–Si321": 1.82, "Si321–H322": 1.59}, "largest_move_of_a_host_atom_angstrom": {"within 5 Å": 0.25, "beyond": 0.05}, "localised_orbitals": [{"eV": 0.47, "spin": "both", "filling": 1.0, "share_on_the_near_atoms": 0.83, "largest_shares": {"H322": 0.33, "N198": 0.1, "N204": 0.1, "N239": 0.07}}], "included_correction_for_periodic_images_eV": 0.0}], "higher_forms_with_the_passivant": {"charge +2": {"r²SCAN": [{"eV_higher": 0.19, "net_spin_moment_mu_B": 0, "new_bonds_angstrom": {"Ga189–H322": 1.92, "N195–Si321": 1.78, "N198–Si321": 1.8, "N204–Si321": 1.8, "N239–Si321": 1.78}, "broken_bonds_angstrom": {"Ga189–N205": 2.93}}, {"eV_higher": 0.24, "net_spin_moment_mu_B": 0, "new_bonds_angstrom": {"N140–Ga188": 2.35, "N195–Si321": 1.77, "N198–Si321": 1.78, "N204–Si321": 1.81, "N239–Si321": 1.76}, "broken_bonds_angstrom": {"Ga188–N204": 2.98}}, {"eV_higher": 0.35, "net_spin_moment_mu_B": 0, "new_bonds_angstrom": {"N195–Si321": 1.78, "N198–Si321": 1.79, "N204–Si321": 1.79, "N232–H322": 1.02, "N239–Si321": 1.8, "Ga253–H322": 1.87}, "broken_bonds_angstrom": {"N232–Ga253": 2.77}}, {"eV_higher": 0.44, "net_spin_moment_mu_B": 0, "new_bonds_angstrom": {"N195–Si321": 1.76, "N198–Si321": 1.76, "N204–Si321": 1.78, "N239–Si321": 1.82, "N239–H322": 1.02, "Ga252–H322": 1.91}, "broken_bonds_angstrom": {"N239–Ga252": 2.81}}, {"eV_higher": 0.47, "net_spin_moment_mu_B": 0, "new_bonds_angstrom": {"N195–Si321": 1.78, "N198–Si321": 1.79, "N204–Si321": 1.8, "N205–H322": 1.03, "N239–Si321": 1.78}}]}, "charge +1": {"HSE06": [{"eV_higher": 0.1, "net_spin_moment_mu_B": 1, "new_bonds_angstrom": {"N195–Si321": 1.79, "N198–Si321": 1.8, "N204–Si321": 1.8, "N239–Si321": 1.8}}], "r²SCAN": [{"eV_higher": 0.08, "net_spin_moment_mu_B": 1, "new_bonds_angstrom": {"N195–Si321": 1.8, "N198–Si321": 1.8, "N204–Si321": 1.8, "N239–Si321": 1.8}}]}}, "run_times": ["r²SCAN relaxation in our DFT code, 21 runs (320 to 321 atoms): 90 to 463 s each on 16 vCPUs (AMD EPYC, Intel Xeon).", "search of the defect's forms with the learned potential PET-MAD, 6 runs (320 to 321 atoms): 241 to 876 s each on 16 vCPUs (AMD EPYC, Intel Xeon).", "r²SCAN single point with a search for lower states in our DFT code, 4 runs (320 to 321 atoms): 120 to 229 s each on 32 vCPUs (AMD EPYC, Intel Xeon).", "r²SCAN rough single points on the proposed forms in our DFT code, 16 runs (320 to 321 atoms): 74 to 415 s each on 16 vCPUs (AMD EPYC, AMD EPYC 9755, Intel Xeon, Intel Xeon 6975P-C, Intel Xeon Platinum 8488C).", "r²SCAN relaxation in our DFT code, 27 runs (320 to 321 atoms): 11 to 29 s each on one H100.", "relaxations with a learned potential, and not DFT, 15 runs (320 to 321 atoms): 7 to 20 s each on one shared H100.", "r²SCAN single point with a search for lower states in our DFT code, 5 runs (320 to 321 atoms): 15 to 26 s each on one H100.", "HSE06 relaxation in our DFT code (320 atoms): 226 s on 32 vCPUs (AMD EPYC).", "HSE06 single point with a search for lower states in our DFT code, 4 runs (320 to 321 atoms): 48 to 52 s each on one H200.", "HSE06 relaxation in our DFT code, 9 runs (320 to 321 atoms): 18 to 44 s each on one H100.", "HSE06 single point with a search for lower states in our DFT code, 4 runs (320 to 321 atoms): 51 to 89 s each on one H100.", "HISS single point with a search for lower states in our DFT code, 4 runs (320 to 321 atoms): 65 to 100 s each on one H100.", "HISS single point with a search for lower states in our DFT code (320 atoms): 78 s on one H200.", "TASK single point with a search for lower states in our DFT code, 4 runs (320 to 321 atoms): 15 to 21 s each on one H100.", "TASK single point with a search for lower states in our DFT code (320 atoms): 158 s on 32 vCPUs (AMD EPYC).", "r²SCAN relaxation in our DFT code, 7 runs (321 atoms): 126 to 360 s each on 32 vCPUs (AMD EPYC, Intel Xeon).", "HSE06 relaxation in our DFT code, 6 runs (321 atoms): 16 to 29 s each on one H200."]}